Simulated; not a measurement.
{"formula": "SrCaF4", "space_group": "R-3m", "property": "point defect", "of": {"defect": "Co on Ca's site"}, "method": {"name": "r²SCAN supercell at one k-point, searched from several starting structures in PBEsol, corrected for its size, and set against HSE06's band edges", "program": "VASP 6.6.1, with our DFT code for the band edges and the permittivity, and pydefect 0.10.1 for the correction", "known_error": "Twenty-nine levels of Ti to Cu, nearly all in tetrahedral semiconductors, were 0.2 eV from measured ones on average, but both in gaps of over 3.5 eV were 0.8 too high; formation energies were 0.5 eV off for Schottky and Frenkel pairs, nearly all in halides, and a like calculation of neutral oxygen vacancies was 0.8 eV off."}, "notes": ["Charges from +3 to −3 were calculated, in a supercell of 66 atoms whose images lie 10.5 Å apart. There, at one mean-value k-point, away from Γ, VASP relaxed 47 defect structures with PBEsol, and then, with r²SCAN, the best at each charge that the defect held. A relaxation stops, often at its first step in the second functional, once it is predicted to gain under 4 meV more in the first or 8 meV in the second, and that gain is counted. One that runs out of steps may have up to 50 meV left. The size correction (after Kumagai and Oba) uses a static permittivity of 6.8 to 7.6 by axis.", "Only the nearest neighbours are listed, so longer bonds may be left out.", "The remaining notes are on the crystal's structure and ground state.", "The gap of a halide in r²SCAN is typically 25 to 35% too narrow, by our tests."], "caution": "Some of these results are doubtful; see the notes after them.", "structure": {"cell": {"a": 3.979, "c": 19.408}, "sites": [["Sr", "3a", 0, 0, 0], ["Ca", "3b", 0, 0, 0.5], ["F", "6c", 0, 0, 0.1292], ["F", "6c", 0, 0, 0.3794]], "relaxed_in": "r²SCAN", "starting_structure": "a calculated one from the Alexandria database"}, "values": {"stable_charges": null, "transition_levels": null, "formation_energy_with_fermi_level_at_valence_band_top_eV": null, "formation_energy_with_fermi_level_in_mid_gap_eV": null}, "ground_state": {"method": "r²SCAN", "program": "our DFT code", "energy_above_hull_meV_per_atom": 15, "magnetic_order": "none"}, "notes_on_the_results": {"notes": ["The band edges are HSE06's, by our DFT code, 9.0 eV apart. Aligned by the mean electrostatic potential, HSE06's valence-band top lies 1.04 eV below r²SCAN's, and its conduction-band bottom 0.37 eV above r²SCAN's, whose gap is 7.62 eV with the supercell's settings. Unless it is said below, a deep level stays put while those edges move, so its depth changes by that edge's shift.", "The defect's levels aren't settled, since at a charge of −3 a run didn't finish or didn't settle.", "The study goes on without counting those runs of the defect, so none of the numbers below is settled. As the Fermi level rises through the gap, the defect's charge goes from +3 to +2, then +1, then 0, then −1, then −2, then −3. (+3/+2) lies 0.07 eV above the valence-band top and 8.97 eV below the conduction-band bottom. (+2/+1) lies 0.99 eV above the valence-band top and 8.05 eV below the conduction-band bottom. (+1/0) lies 2.90 eV above the valence-band top and 6.14 eV below the conduction-band bottom. (0/−1) lies 7.14 eV above the valence-band top and 1.90 eV below the conduction-band bottom. (−1/−2) lies 8.51 eV above the valence-band top and 0.53 eV below the conduction-band bottom. (−2/−3) lies 8.53 eV above the valence-band top and 0.51 eV below the conduction-band bottom.", "At a charge of +1, with four unpaired electrons and 82% of the atoms' spin on one Co, it has 6 F at 1.85 to 2.17 Å, where Ca had 8 F at 2.34 to 2.41 Å (of which 2 F are now 2.98 to 3.04 Å away), and lies 0.3 Å off the site. At a charge of 0, with three unpaired electrons and 94% of the atoms' spin on one Co, it has 6 F at 2.09 to 2.39 Å, where Ca had 8 F at 2.34 to 2.41 Å (of which 2 F are now 2.74 Å away). At a charge of +2, with one unpaired electron and 94% of the atoms' spin on one Co, it has 6 F at 1.81 Å, where Ca had 8 F at 2.34 to 2.41 Å (of which 2 F are now 3.13 Å away), and 8 F atoms have moved 0.8 Å off their sites. At a charge of +3, with two unpaired electrons and 55% of the atoms' spin on one Co, it has 6 F at 1.78 Å, where Ca had 8 F at 2.34 to 2.41 Å (of which 2 F are now 3.05 Å away), and 8 F atoms have moved 0.7 to 0.9 Å off their sites. At a charge of −1, with two unpaired electrons and 96% of the atoms' spin on one Co, it has 4 F at 2.01 to 2.09 Å, where Ca had 8 F at 2.34 to 2.41 Å (of which 4 F are now 3.27 to 3.56 Å away), and lies 1.2 Å off the site.", "Formation energy, not settled: 0.74 eV with the Fermi level in mid-gap (−3.21 eV at the valence-band top and −2.20 eV at the conduction-band bottom), under the conditions of growth that favour the defect most, with chemical potentials, counted from the elements at 0 K, of 0.00 eV for Co and −6.00 eV for Ca, in equilibrium with solid CaF₂ from the Materials Project and solid CoF₂ from the Materials Project. Where the energy is below zero, the defect would form until it had moved the Fermi level. These energies put the crystal 15 meV per atom above its competing phases of other formulas, which is within the functional's error, so it is taken as level with them, which narrows the chemical potentials' range or fixes them.", "At a charge of +1 the defect can capture an electron from the conduction-band bottom, which frees 6.14 eV. Its luminescence isn't settled, since its levels aren't, so these numbers are only for information. The atoms then move, by 3.9 amu^½ Å in mass-weighted distance, and give 1.94 eV to phonons, so the emission peaks at 4.20 eV. Of that relaxation, 0.65 eV is the correction for the cell's size, mostly for the ions' polarisation beyond it. The motion and its forces are only those within the cell. By the forces that set off that motion, the phonons' mean energy is 50 meV, and so the Huang–Rhys factor is 39. That makes the band 0.73 eV wide at half its height in the cold, and 0.85 eV at 300 K. The two states' parabolas cross 2.3 eV up, which is the classical barrier to capture without light. Any error in HSE06's gap passes into these energies.", "At a charge of −3 at least one starting structure didn't settle, or rearranged the whole cell, and is left out. Where Co has a partly filled d or f shell, its levels are less sure, since r²SCAN misplaces such a shell. The spin isn't settled, since with five unpaired electrons the charge of +2 lies only about 0.07 eV higher than with one. That near the valence-band top, and at so high a charge, (+3/+2) may not lie in the gap at all, given the error of the correction for the cell's size.", "Another form of this crystal is 1 meV per atom lower, so this one may be unstable to a distortion that this supercell can't hold."]}, "run_times": {"this_property": ["Our DFT code, r²SCAN single point (6 atoms, 108 k-points): 5 s on 4 vCPUs (Intel Xeon).", "Our DFT code, HSE06 single point with band energies (6 atoms, 64 k-points, bands at 1 k-point): 9 s on 16 vCPUs (AMD EPYC).", "Our DFT code, r²SCAN single point with band energies (6 atoms, 256 k-points, bands at 4 k-points): 8 s on 4 vCPUs (Intel Xeon).", "Our DFT code, r²SCAN DFPT Γ-point phonons, permittivity and Born charges with their ground state (6 atoms, 108 k-points, further k-points of its own for the field's response): 30 s on 4 vCPUs (Intel Xeon).", "pydefect, finite-size charge corrections, 51 runs: 2 to 3 s each on 4 vCPUs (AMD EPYC), summing to 2.1 min.", "Its runs, timed or not, include those on the perfect crystal, and any on an element, but not those behind its hull of competing phases."]}}